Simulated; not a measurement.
{"formula": "BaSrO2", "space_group": "R-3m", "property": "point defect", "of": {"defect": "La on Ba's site"}, "method": {"name": "r²SCAN supercell at one k-point, searched from several starting structures in PBEsol, relaxed in VASP, given its energies by single points in our DFT code, corrected for its size, and set against HSE06's band edges", "program": "VASP 6.6.1 for the supercells' structures, with our DFT code for their energies, our DFT code for the band edges and the permittivity, and pydefect 0.10.1 for the correction", "known_error": "Twenty donors' levels were 0.15 eV from measured ones on average, but the seven deeper than 0.1 eV were 0.4 off and the worst 1.4; formation energies were 0.5 eV off for Schottky and Frenkel pairs, nearly all in halides, and a like calculation of neutral oxygen vacancies was 0.8 eV off. All those tests but the oxygen vacancies' had VASP's energies for the supercells, and not our DFT code's. The cells weren't relaxed again in our DFT code, which would usually change the energies only slightly."}, "notes": ["Charges from +1 to −1 were calculated, in a supercell of 48 atoms whose images lie 10.0 Å apart. There, at one mean-value k-point, away from Γ, VASP relaxed ten defect structures with PBEsol, and then, with r²SCAN, the best at each charge that the defect held. A relaxation stops, often at its first step in the second functional, once it is predicted to gain under 4 meV more in the first or 8 meV in the second, and that gain is counted. One that runs out of steps may have up to 50 meV left. The size correction (after Kumagai and Oba) uses a static permittivity of 28 to 29 by axis.", "The remaining notes are on the crystal's structure and ground state.", "The gap in r²SCAN is typically 20 to 30% too narrow, by our tests."], "caution": "Some of these results are doubtful; see the notes after them.", "values": {"host_band_gap_eV": 4.0, "stable_charges": [1, 0], "further_charges_may_be_stable": true, "transition_levels": [{"charges": "+1/0", "above_valence_band_eV": 3.99, "below_conduction_band_eV": 0.01, "kind": "shallow donor"}], "formation_energy_with_fermi_level_at_valence_band_top_eV": {"+1": -3.66, "0": 0.33}, "formation_energy_with_fermi_level_in_mid_gap_eV": -1.66, "growth_for_these_energies": {"favours_the_defect": "most", "chemical_potentials_from_elements_at_0_K_eV": {"La": -1.06, "Ba": -0.06}, "in_equilibrium_with": ["the phases into which the crystal would decompose, in its place", "solid BaO from the Materials Project", "solid Ba₂O from our own calculations", "solid BaLa₂O₄ from the Materials Project"]}}, "structure": {"cell": {"a": 3.775, "c": 18.621}, "sites": [["Ba", "3a", 0, 0, 0], ["Sr", "3b", 0, 0, 0.5], ["O", "6c", 0, 0, 0.2448]], "relaxed_in": "r²SCAN", "starting_structure": "a calculated one from the Materials Project"}, "ground_state": {"method": "r²SCAN", "program": "our DFT code", "energy_above_hull_meV_per_atom": 23, "magnetic_order": "none"}, "notes_on_the_results": {"notes": ["Aligned by the mean electrostatic potential, HSE06's valence-band top lies 0.74 eV below r²SCAN's, and its conduction-band bottom 0.32 eV above r²SCAN's, whose gap is 2.94 eV with the supercell's settings. Unless it is said below, a deep level stays put while those edges move, so its depth changes by that edge's shift.", "The formation energies and levels are from single points in our DFT code with r²SCAN, at the same k-point, on the structures that VASP relaxed: the perfect cell's and the defect's at a charge of +1. The elements' energies are our DFT code's too, as the chemical potentials are. The structures, the spins, the orbitals that decide which states count and the band masses are VASP's. So are r²SCAN's own gap and band edges above.", "The level (+1/0) is shallow: no deeper state of its electron was found by a search that began in PBEsol, and a hydrogen-like model with a calculated band mass of 0.5 free-electron masses binds it by under 0.01 eV.", "At a charge of +1, it has 6 O at 2.49 Å, where Ba had 6 O at 2.73 Å.", "These energies put the crystal 23 meV per atom above its competing phases of other formulas, which is within the functional's error, so it is taken as level with them, which narrows the chemical potentials' range or fixes them.", "Where La has a partly filled d or f shell, its levels are less sure, since r²SCAN misplaces such a shell. At a charge of −1 the extra electrons spread widely from each of the search's usual starting structures that settled in PBEsol, whose conduction band lies too low. So four distorted starting structures were relaxed again at a k-point where that band lies 0.52 eV higher. None gave a settled structure with those electrons localised in the gap. A DX centre isn't ruled out.", "O₂ is taken as no richer than at 1000 K and 1 bar, and all else is at 0 K. With the Fermi level less than 3.66 eV above the valence-band top its energy is below zero, so it would form until it had pushed the Fermi level back.", "Only the nearest neighbours are listed, so longer bonds may be left out. HSE06 often makes so wide a gap too narrow, by a few tenths of an eV or, in the widest, by over 2 eV, so levels may lie further from one edge or both than is given, and one just inside the true gap may be missed. The edges' error also passes into the formation energies of charged states, and of those with a shallow or localised carrier.", "The remaining notes are on the crystal's structure and ground state.", "Learned potentials relaxed some other structures of this formula and put them higher, and DFT didn't calculate them, so one may still be lower."]}, "run_times": {"this_property": ["Our DFT code, r²SCAN single point, 3 runs: from 3 s (4 atoms, 108 k-points) to 35 s (48 atoms, 1 k-point) on 4 vCPUs (Intel Xeon), summing to 49 s.", "Our DFT code, HSE06 single point (4 atoms, 64 k-points): 4 s on 16 vCPUs (AMD EPYC).", "Our DFT code, r²SCAN single point with band energies (4 atoms, 256 k-points, bands at 4 k-points): 4 s on 4 vCPUs (AMD EPYC 9R45).", "Our DFT code, r²SCAN DFPT Γ-point phonons, permittivity and Born charges with their ground state (4 atoms, 108 k-points, further k-points of its own for the field's response): 30 s on 4 vCPUs (Intel Xeon Platinum 8259CL).", "pydefect, finite-size charge corrections, 9 runs: 1 to 2 s each on 4 vCPUs (AMD EPYC), summing to 17 s.", "Its runs, timed or not, include those on the perfect crystal, and any on an element, but not those behind its hull of competing phases."]}}